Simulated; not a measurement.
{"formula": "Ba2LaRuO6", "space_group": "C2/m", "property": "altermagnetism and spin splitting", "method": {"name": "r²SCAN", "program": "dft", "known_error": "Its classing of a given order agreed with a second analysis for all 137 antiferromagnets in our tests, so it is as sure as the calculated order and structure."}, "notes": ["These values belong to the calculated collinear order, which may well not be the real one, and another order would have others.", "The remaining notes are on the crystal's structure and ground state.", "r²SCAN can choose the wrong magnetic order, or give one to a crystal that really has none."], "caution": "The crystal's structure or ground state is in some doubt; see the notes after the results.", "values": {"is_altermagnet": false, "largest_spin_moment_within_a_sphere_μB": 1.61}, "measured": ["Measured: ordered moment 1.96 μB (for Ru, give or take 0.1, by neutron diffraction)."], "structure": {"cell": {"a": 10.446, "b": 6.028, "c": 6.097, "beta": 125.24}, "sites": [["Ba", "4i", 0.2477, 0, 0.7443], ["La", "2a", 0, 0, 0], ["Ru", "2d", 0, 0.5, 0.5], ["O", "4i", 0.2738, 0, 0.2219], ["O", "8j", 0.0278, 0.2709, 0.3029]], "relaxed_in": "r²SCAN", "starting_structure": "a measured one from the Crystallography Open Database"}, "ground_state": {"method": "r²SCAN", "program": "dft", "energy_above_hull_meV_per_atom": 0, "magnetic_order": "antiferromagnetic"}, "notes_on_the_results": {"notes": ["In the calculated order, spins are opposed in 2/3 of the Ru–Ru pairs at 6.03 Å and in all at 6.07 Å. The real crystal's pattern can be another.", "It isn't an altermagnet, since a translation takes one spin's atoms to the other's, which makes the two spins' bands the same at every k-point. None of the orders that were searched is one.", "The remaining notes are on the crystal's structure and ground state.", "The crystal's relaxation began in space group P-1 with 10 atoms in the primitive cell, and ended within 0.03 Å of the higher symmetry of space group C2/m.", "Without a U, the gap in r²SCAN of a compound with moments on an open d shell can be several times too narrow.", "The ground state leaves out spin–orbit coupling, which is strong on Ru, and can change or remove the moments, and with them the order and any gap."]}}